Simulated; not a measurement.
{"formula": "BaAg2In2", "space_group": "I4/mmm", "property": "electric field gradients and quadrupole couplings", "method": {"name": "r²SCAN", "program": "dft", "known_error": "In our tests on 74 crystals, 83 quadrupole couplings of various elements lay typically 10% from the measured ones, and within 25% four times in five, though small ones can be far off."}, "notes": ["The gradients are for atoms at rest. Vzz is the tensor's principal value of largest size. A coupling is the size of eQVzz/h, for the isotope's tabulated quadrupole moment Q (Stone, IAEA, INDC(NDS)-0833, 2021).", "Spin–orbit coupling is left out, which can move the gradients at and beside In. In our tests it moved some heavy elements' by next to nothing, and Bi's in Bi₂Se₃ by over half."], "caution": "Some of these results are doubtful; see the notes after them.", "values": {"sites": {"Ba": {"Vzz_1e21_V_per_m2": 3.29, "asymmetry": 0.0, "isotope": "137Ba", "quadrupole_coupling_size_MHz": 18.8, "highest_NQR_line_MHz": 9.39}, "Ag": {"Vzz_1e21_V_per_m2": -1.94, "asymmetry": 0.0}, "In": {"Vzz_1e21_V_per_m2": -5.89, "asymmetry": 0.0, "Vzz_axis": "along c", "isotope": "115In", "quadrupole_coupling_size_MHz": 110, "highest_NQR_line_MHz": 18.3}}}, "structure": {"cell": {"a": 4.723, "c": 12.114}, "sites": [["Ba", "2a", 0, 0, 0], ["Ag", "4e", 0, 0, 0.3833], ["In", "4d", 0, 0.5, 0.25]], "relaxed_in": "r²SCAN", "starting_structure": "a calculated one from the Open Quantum Materials Database"}, "ground_state": {"method": "r²SCAN", "program": "dft", "energy_above_hull_meV_per_atom": 53, "magnetic_order": "none"}, "notes_on_the_results": {"notes": ["By Löwdin's projections, In's p orbital along the axis of Vzz holds 0.86 electrons, and the two across it 0.69 each on average. These counts move charge from anions to cations, so they compare only between sites with like neighbours, and to about 0.03 electron. In our tests an imbalance of under 0.2 electron followed the gradient poorly.", "At Ba and Ag, a coarser mesh of k-points may change the gradient by up to a quarter, or by 0.04 × 10²¹ V/m² where it is small.", "The remaining notes are on the crystal's structure and ground state.", "Another structure of this formula, one built by analogy with a form of BaAu₂In₂, in space group Pnma, lies 23 meV per atom below the crystal."]}, "run_times": {"this_property": ["r²SCAN single point with electric field gradients, 2 runs (5 atoms): 15 s (1,600 k-points) and 23 s (3,087 k-points) on 4 vCPUs (AMD EPYC).", "r²SCAN single point (5 atoms, 800 k-points): 19 s on 4 vCPUs (Intel Xeon).", "Together these used 3.8 vCPU-minutes."]}}